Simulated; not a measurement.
{"material": "amorphous SiO₂/largely crystalline HfO₂ with an oxide layer of 50% P and 50% Y", "family": "dipole layers between amorphous silica and largely crystalline hafnia", "design": {"dopant": "P", "codopant": "Y", "share": 50}, "added_cations_1e14_per_cm2": {"P": 3.63, "Y": 3.63}, "method": "Learned potentials made this structure. NEP89 quenched the two films, and PET-MAD relaxed them, and then, with every mass set to 25 u, melted the middle of the stack at 5000 K, held it at 3200 K for 4.5 ps, cooled it to 1400 K in 9 ps and then to 100 K, and relaxed it. r²SCAN at 500 eV (PAW, Γ point, dipole correction) then relaxed it for up to 12 steps, towards 0.12 eV/Å. Atoms tagged 0 stayed where the potentials put them, and those tagged 2 moved as one body. A threshold shift is the vacuum step of a blank, which is the same stack with a layer of HfO₂, less this stack's. In trials with P alone, no chain of bonds joined the silica to the hafnia in 3 of 16 cells. The shift of such a cell is that of two separate faces with the oxide between them, and not of a bonded gate stack.", "check_against_measurements": "This method missed its check: for six elements, differences between mean shifts were 0.32 V off, where 0.25 was allowed and predicting no change gives 0.44. That supports a large change's direction, and not its size. The other quantities are unchecked. No measured shift was compared for P. Measured with Y alone, in other stacks: −0.14 V for 0.1 nm of its oxide, and −0.22 V for 0.7 nm (Zheng et al., IEEE Transactions on Electron Devices, 2022).", "limits": "There is no silicon channel, gate metal or fixed charge, and the layer was put at the interface by hand. The potentials have no explicit long-range electrostatics. PET-MAD's energies favour large dipoles more than r²SCAN's do, so it probably exaggerates differences between layers. The slab's free faces can set its gap.", "note": "This is one small glass. Its step scatters by about 0.8 V from glass to glass, so only the mean of many is a prediction. A state's shares are as the DFT code divides it among the atoms, and another division would give other shares.", "caution": "Some of these results are doubtful; see the notes after them.", "zero_of_the_shifts": "The blank only adds HfO₂ to HfO₂, which should shift nothing, yet its vacuum step lies 0.26 ± 0.05 V from that of the stack with no layer, for an unknown cause. So the zero of these shifts is unsure by about that much, and those from the blank were mostly more negative than the measured ones.", "threshold_shift_of_all_cells_V": {"mean": -0.352, "standard_error": 0.103, "cells": 126, "mean_from_the_stack_with_no_layer": -0.091}, "r2SCAN": {"vacuum_step_hafnia_less_silica_eV": -0.73, "slab_gap_eV": 4.154, "highest_filled_state_shares": {"O": 0.93, "Si": 0.0, "Hf": 0.06, "Y": 0.01, "P": 0.0}, "lowest_empty_state_shares": {"O": 0.44, "Si": 0.0, "Hf": 0.42, "Y": 0.14, "P": 0.0}, "threshold_shift_V": -0.915, "largest_force_left_eV_per_angstrom": 0.115, "dopants": {"P": {"effective_coordination_number": 3.94, "oxygen_bond_angstrom": 1.536, "share_of_its_oxygens_on_Si": 0.06, "share_of_its_oxygens_on_Hf": 0.62}, "Y": {"effective_coordination_number": 5.56, "oxygen_bond_angstrom": 2.281, "share_of_its_oxygens_on_Si": 0.18, "share_of_its_oxygens_on_Hf": 0.64}}, "Si_O_Si_bridges": 46, "oxygens_on_one_Si": 4, "O_O_bonds": 0}, "structure_from_the_learned_potentials": {"cell_angstrom": [10.5, 10.5, 29.0], "elements": "O Si Si O O Si Si O O Si O O Si O O O O O Si O O O O O O O O O Si O O Si O O O Si Si O O O Si O O O Si O O Si O O Si Si Si O Si O O O O Si O O Si Si Si O Si Si O O O O O O Hf O Hf Hf O O O O Hf Hf O Hf O O O O O O Hf Hf O O Hf Hf O O Hf O O Hf Hf O O O O Hf Hf O O Hf O O Hf O O O O O Hf O O Hf O Hf O Hf O O O O Hf O O O Hf O O O O Hf O O O O O O O Y Y O P O P Y P O O O O Y P O O O", "tags": "011101000001011010001111010101010000000011110111101000111001010111011001112211222121221112221211221122122221111211211122121212111222221211221121111111111111111111111111", "positions_angstrom": [[0.079, 10.281, 7.396], [6.97, 1.227, 11.01], [7.598, 5.651, 10.642], [1.142, 3.586, 9.545], [1.404, 2.57, 7.192], [6.57, 3.146, 8.861], [5.028, 10.358, 6.76], [2.867, 2.865, 5.082], [10.083, 4.404, 7.415], [9.795, 4.608, 5.804], [2.537, 8.238, 8.164], [7.331, 1.92, 9.594], [1.362, 2.436, 5.57], [8.757, 8.53, 11.744], [4.008, 0.399, 10.354], [9.0, 10.304, 5.237], [8.417, 6.818, 9.799], [5.268, 10.115, 8.339], [1.043, 3.939, 7.992], [8.203, 4.44, 5.453], [8.528, 9.299, 9.067], [6.117, 6.241, 11.069], [0.424, 2.323, 11.703], [0.214, 8.436, 9.913], [4.459, 1.349, 6.456], [10.289, 10.468, 12.45], [0.972, 0.906, 5.18], [4.725, 8.23, 10.104], [0.024, 10.211, 5.758], [1.793, 4.54, 11.944], [4.045, 9.175, 6.227], [4.42, 1.954, 10.602], [6.815, 3.069, 7.236], [0.403, 8.743, 5.237], [2.076, 5.134, 7.597], [9.358, 0.05, 8.448], [3.682, 5.298, 7.819], [0.218, 3.483, 5.043], [10.279, 6.094, 5.354], [7.656, 1.917, 5.117], [4.672, 6.645, 10.504], [0.949, 6.819, 12.49], [8.48, 5.323, 11.926], [3.061, 2.58, 11.251], [0.621, 7.326, 5.977], [4.194, 5.582, 9.341], [5.672, 1.984, 11.655], [5.118, 9.779, 9.898], [6.467, 10.189, 10.737], [2.228, 7.192, 5.766], [9.278, 9.356, 13.07], [4.264, 2.882, 5.928], [7.805, 0.562, 5.982], [8.265, 0.832, 7.527], [9.879, 1.118, 11.383], [4.992, 2.796, 9.326], [7.18, 4.499, 9.521], [6.435, 10.212, 5.978], [4.238, 3.925, 7.185], [1.929, 6.18, 11.464], [4.31, 6.599, 7.065], [1.593, 6.39, 9.873], [3.308, 7.849, 6.775], [1.571, 3.212, 11.024], [1.164, 7.627, 8.868], [9.965, 0.828, 9.777], [7.058, 3.302, 5.665], [9.093, 8.235, 10.16], [3.525, 6.478, 11.659], [5.545, 3.432, 5.048], [0.199, 7.421, 7.562], [8.335, 1.369, 11.84], [4.305, 4.229, 15.596], [4.818, 5.131, 17.883], [4.178, 3.815, 22.431], [0.296, 3.818, 23.905], [5.556, 9.207, 19.788], [0.831, 4.931, 16.915], [5.593, 5.57, 21.948], [3.064, 5.565, 22.143], [2.738, 0.314, 23.953], [6.764, 0.351, 19.882], [6.842, 2.064, 23.531], [0.571, 5.821, 19.915], [8.315, 5.565, 22.143], [6.842, 9.063, 23.531], [8.013, 9.86, 14.008], [4.82, 1.935, 18.102], [1.271, 3.733, 15.315], [7.987, 7.313, 23.955], [5.547, 3.818, 23.903], [5.591, 2.068, 21.946], [3.319, 0.569, 18.275], [1.593, 9.062, 23.533], [8.353, 8.576, 16.226], [10.108, 3.101, 17.581], [1.592, 5.564, 23.534], [4.179, 7.315, 22.432], [4.237, 0.394, 20.22], [9.264, 2.519, 15.048], [1.592, 2.064, 23.531], [0.297, 0.318, 23.904], [4.374, 1.782, 14.153], [9.43, 3.815, 22.431], [9.429, 7.316, 22.431], [0.296, 7.319, 23.907], [0.342, 2.068, 21.948], [1.551, 4.535, 18.836], [9.81, 0.3, 20.281], [8.531, 7.519, 18.357], [5.556, 5.392, 19.775], [3.065, 9.064, 22.143], [1.628, 7.436, 19.943], [8.493, 4.135, 18.551], [7.988, 0.313, 23.954], [6.052, 8.971, 15.265], [0.44, 1.855, 16.035], [4.453, 3.81, 20.365], [2.737, 7.312, 23.956], [3.064, 2.066, 22.142], [7.371, 5.858, 18.777], [8.314, 9.065, 22.143], [4.16, 8.693, 16.055], [2.738, 3.814, 23.957], [9.46, 7.399, 20.228], [9.428, 0.316, 22.43], [4.355, 9.284, 18.005], [5.747, 1.987, 19.903], [3.895, 0.479, 16.142], [4.178, 0.315, 22.43], [5.546, 0.319, 23.904], [0.343, 5.569, 21.949], [8.314, 2.066, 22.141], [5.546, 7.318, 23.906], [0.502, 9.134, 19.859], [0.343, 9.068, 21.947], [0.219, 6.483, 15.759], [6.947, 3.561, 19.651], [6.843, 5.564, 23.533], [5.593, 9.068, 21.948], [4.83, 7.246, 20.239], [9.675, 3.875, 20.223], [7.988, 3.814, 23.956], [0.269, 8.552, 16.02], [2.056, 1.379, 14.537], [2.658, 5.729, 16.725], [1.803, 1.71, 17.565], [7.566, 3.407, 16.77], [10.465, 0.011, 15.857], [9.825, 5.746, 18.17], [8.606, 4.932, 15.063], [2.906, 3.525, 14.006], [5.757, 2.108, 16.067], [6.976, 8.521, 18.688], [3.422, 0.655, 14.643], [7.234, 0.437, 16.146], [8.116, 3.512, 15.253], [9.718, 6.166, 13.596], [7.433, 9.588, 15.48], [6.898, 3.098, 14.455], [2.218, 8.643, 16.212], [3.581, 9.767, 14.1], [4.726, 6.734, 15.955], [0.525, 2.046, 19.588], [4.139, 5.448, 16.566], [1.799, 0.067, 19.495], [10.281, 8.593, 18.013], [10.018, 8.335, 14.049]]}, "structure_after_r2SCAN": {"cell_angstrom": [10.5, 10.5, 29.0], "elements": "O Si Si O O Si Si O O Si O O Si O O O O O Si O O O O O O O O O Si O O Si O O O Si Si O O O Si O O O Si O O Si O O Si Si Si O Si O O O O Si O O Si Si Si O Si Si O O O O O O Hf O Hf Hf O O O O Hf Hf O Hf O O O O O O Hf Hf O O Hf Hf O O Hf O O Hf Hf O O O O Hf Hf O O Hf O O Hf O O O O O Hf O O Hf O Hf O Hf O O O O Hf O O O Hf O O O O Hf O O O O O O O Y Y O P O P Y P O O O O Y P O O O", "tags": "011101000001011010001111010101010000000011110111101000111001010111011001112211222121221112221211221122122221111211211122121212111222221211221121111111111111111111111111", "positions_angstrom": [[0.079, 10.281, 7.396], [6.94, 1.232, 10.993], [7.59, 5.627, 10.546], [1.056, 3.576, 9.531], [1.404, 2.57, 7.192], [6.532, 3.12, 8.842], [5.028, 10.358, 6.76], [2.867, 2.865, 5.082], [10.083, 4.404, 7.415], [9.795, 4.608, 5.804], [2.537, 8.238, 8.164], [7.31, 1.911, 9.573], [1.362, 2.436, 5.57], [8.624, 8.509, 11.568], [3.97, 0.368, 10.346], [9.0, 10.304, 5.237], [8.418, 6.758, 9.662], [5.268, 10.115, 8.339], [1.043, 3.939, 7.992], [8.203, 4.44, 5.453], [8.516, 9.264, 8.956], [6.142, 6.255, 11.024], [0.403, 2.29, 11.699], [0.186, 8.424, 9.886], [4.459, 1.349, 6.456], [10.196, 10.386, 12.376], [0.972, 0.906, 5.18], [4.701, 8.218, 10.088], [0.024, 10.211, 5.758], [1.747, 4.526, 11.886], [4.045, 9.175, 6.227], [4.382, 1.926, 10.563], [6.815, 3.069, 7.236], [0.403, 8.743, 5.237], [2.076, 5.134, 7.597], [9.358, 0.05, 8.448], [3.682, 5.298, 7.819], [0.218, 3.483, 5.043], [10.279, 6.094, 5.354], [7.656, 1.917, 5.117], [4.68, 6.634, 10.496], [0.977, 6.813, 12.492], [8.501, 5.255, 11.788], [3.014, 2.577, 11.17], [0.621, 7.326, 5.977], [4.193, 5.568, 9.337], [5.634, 1.992, 11.603], [5.1, 9.766, 9.896], [6.447, 10.192, 10.722], [2.228, 7.192, 5.766], [9.129, 9.279, 12.914], [4.264, 2.882, 5.928], [7.805, 0.562, 5.982], [8.265, 0.832, 7.527], [9.833, 1.1, 11.379], [4.954, 2.751, 9.277], [7.115, 4.488, 9.458], [6.435, 10.212, 5.978], [4.238, 3.925, 7.185], [1.94, 6.178, 11.453], [4.31, 6.599, 7.065], [1.602, 6.397, 9.864], [3.308, 7.849, 6.775], [1.517, 3.188, 10.983], [1.165, 7.629, 8.864], [9.937, 0.815, 9.774], [7.058, 3.302, 5.665], [9.056, 8.187, 10.036], [3.54, 6.434, 11.651], [5.545, 3.432, 5.048], [0.199, 7.421, 7.562], [8.302, 1.405, 11.82], [4.219, 4.14, 15.318], [4.577, 5.118, 17.599], [3.925, 3.826, 22.104], [0.043, 3.829, 23.578], [5.324, 9.206, 19.474], [0.602, 4.827, 16.652], [5.34, 5.581, 21.621], [2.81, 5.576, 21.816], [2.484, 0.325, 23.626], [6.514, 0.356, 19.576], [6.588, 2.075, 23.204], [0.328, 5.83, 19.606], [8.062, 5.576, 21.816], [6.589, 9.075, 23.204], [7.84, 9.806, 13.782], [4.589, 1.926, 17.767], [0.985, 3.674, 14.967], [7.734, 7.325, 23.628], [5.294, 3.829, 23.576], [5.337, 2.079, 21.618], [3.1, 0.546, 17.952], [1.34, 9.074, 23.206], [8.1, 8.487, 15.971], [9.891, 3.047, 17.275], [1.339, 5.575, 23.206], [3.926, 7.326, 22.105], [3.984, 0.407, 19.886], [9.016, 2.371, 14.767], [1.339, 2.075, 23.204], [0.043, 0.329, 23.577], [4.181, 1.696, 13.854], [9.176, 3.826, 22.104], [9.175, 7.328, 22.104], [0.042, 7.331, 23.58], [0.088, 2.08, 21.62], [1.328, 4.528, 18.546], [9.578, 0.308, 19.948], [8.287, 7.487, 18.019], [5.331, 5.398, 19.472], [2.812, 9.075, 21.816], [1.388, 7.437, 19.619], [8.256, 4.112, 18.243], [7.734, 0.325, 23.627], [5.843, 8.9, 14.922], [0.232, 1.787, 15.719], [4.217, 3.822, 20.038], [2.484, 7.323, 23.628], [2.811, 2.078, 21.815], [7.128, 5.83, 18.423], [8.061, 9.077, 21.816], [3.974, 8.634, 15.761], [2.485, 3.825, 23.63], [9.22, 7.396, 19.905], [9.175, 0.327, 22.103], [4.157, 9.265, 17.687], [5.504, 1.995, 19.58], [3.69, 0.406, 15.83], [3.924, 0.327, 22.103], [5.292, 0.33, 23.577], [0.09, 5.581, 21.622], [8.061, 2.077, 21.814], [5.292, 7.329, 23.579], [0.261, 9.133, 19.545], [0.089, 9.079, 21.62], [0.047, 6.435, 15.566], [6.717, 3.56, 19.353], [6.59, 5.575, 23.206], [5.34, 9.079, 21.621], [4.585, 7.249, 19.922], [9.435, 3.874, 19.908], [7.735, 3.825, 23.628], [0.107, 8.499, 15.781], [1.866, 1.323, 14.264], [2.454, 5.548, 16.298], [1.602, 1.71, 17.23], [7.343, 3.275, 16.506], [10.283, -0.062, 15.534], [9.596, 5.707, 17.867], [8.504, 4.809, 14.917], [2.74, 3.47, 13.831], [5.548, 2.031, 15.766], [6.759, 8.489, 18.421], [3.219, 0.578, 14.336], [6.991, 0.342, 15.898], [7.922, 3.412, 15.006], [9.698, 6.027, 13.482], [7.21, 9.508, 15.216], [6.703, 3.093, 14.175], [2.045, 8.574, 15.939], [3.358, 9.694, 13.787], [4.509, 6.666, 15.64], [0.289, 2.032, 19.286], [3.955, 5.37, 16.251], [1.554, 0.053, 19.15], [10.044, 8.574, 17.716], [9.801, 8.203, 13.864]]}, "notes_on_the_results": {"known_limit": "The melt's height was fixed by an assumed volume for each oxide, mostly near its crystal's, so the added thickness largely repeats that input, and says little about which volumes suit a glass. Also, the blank's own HfO₂ opens about two Si–O–Si bridges a cell, and leaves about four more oxygens on one Si, so a gain in bridges against the blank needn't mean that a layer makes any. "}, "run_times": ["melt and quench of 2 cells with the learned potential PET-MAD, 64 runs (168 atoms): 2,067 to 4,628 s each on 4 vCPUs (AMD EPYC, Intel Xeon).", "r²SCAN relaxation, 128 runs (168 atoms): 126 to 1,154 s each on 16 vCPUs (AMD EPYC, Intel Xeon).", "HSE06 single point, 4 runs (168 atoms): 426 to 1,003 s each on 16 vCPUs (AMD EPYC, Intel Xeon)."]}